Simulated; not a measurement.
{"formula": "InHf4Te8", "space_group": "R-3m", "property": "orbital make-up of the electronic states", "method": {"name": "r²SCAN+rVV10, with Löwdin's projections of the states", "program": "our DFT code", "known_error": "In our tests on 61 crystals, our DFT code and VASP agreed within 0.05 eV on a centre and 1 point on a share nine times in ten, but another choice of orbitals often changes a share by 10 to 60% of itself, and typically moves a centre by 0.1 eV, or by 0.3 for an early metal's d and 0.7 for a metal's p."}, "notes": ["Our DFT code projects the states on free atoms' orbitals, made orthogonal by Löwdin's method, and our own script averages over energy, so counts and shares are approximate.", "A shell's centre is the mean energy of the middle 80% of its filled states, over all its element's atoms, and its marks are the means around their 10% and 90% points. Its count includes its share of the bonds, so a formally empty shell has one too.", "Energies are from the Fermi level, and states are counted down to −17 eV. A shell may have gaps between its marks, so its centre is a mean and needn't be a level. Weight in a distant band can pull a mark far out, and the centre too.", "Densities of states are of both spins, and are converged to about 5%, except beside narrow peaks and in dips. Those at the Fermi level are averaged over about 0.1 eV, so beside a steep edge they take in its tail.", "The rest of the states lies in shells that aren't named, such as most elements' outer s, or in no orbital, as between the atoms. Most metals' empty p shells aren't projected on, so their neighbours' counts and shares take in part of that weight.", "These states are calculated without spin–orbit coupling, which would split Hf 5d, In 5p and Te 5p."], "structure": {"cell": {"a": 7.964, "c": 23.35}, "sites": [["In", "3a", 0, 0, 0], ["Hf", "3b", 0, 0, 0.5], ["Hf", "9d", 0.5, 0, 0.5], ["Te", "6c", 0, 0, 0.2416], ["Te", "18h", 0.1649, 0.8351, 0.575]], "relaxed_in": "r²SCAN+rVV10", "starting_structure": "a calculated one from the Alexandria database"}, "values": {"filled_shells": {"In 5s": {"electrons_per_atom": 1.7, "centre_eV": -4.21, "lower_mark_eV": -7.8, "upper_mark_eV": -1.0}, "In 5p": {"electrons_per_atom": 1.3, "centre_eV": null, "lower_mark_eV": null, "upper_mark_eV": -2.8}, "Hf 5d": {"electrons_per_atom": 2.9, "centre_eV": null, "lower_mark_eV": null, "upper_mark_eV": -1.0}, "Te 5s": {"electrons_per_atom": 1.7, "centre_eV": -11.71, "lower_mark_eV": -12.5, "upper_mark_eV": -8.9}, "Te 5p": {"electrons_per_atom": 4.4, "centre_eV": -3.3, "lower_mark_eV": -5.1, "upper_mark_eV": -1.7}}, "states_at_the_fermi_level_per_eV_per_atom": 0.34, "mean_states_per_eV_per_atom_in_ranges_from_the_fermi_level": {"−1.5 to 0 eV": 0.24, "−0.3 to 0 eV": 0.24, "0 to 0.3 eV": 0.39, "0 to 1.5 eV": 0.56}, "shares_at_the_fermi_level_percent": {"Hf 5d": 72, "Te 5p": 16, "In 5s": 2, "Te 5s": 2, "In 5p": 1, "the rest": 6}, "states_at_the_fermi_level_per_eV_per_atom_of_its_element": {"In 5s": 0.11, "In 5p": 0.041, "Hf 5d": 0.8, "Te 5s": 0.009, "Te 5p": 0.092}}, "ground_state": {"method": "r²SCAN+rVV10", "program": "our DFT code", "energy_above_hull_meV_per_atom": 45, "magnetic_order": "none"}, "notes_on_the_results": {"notes": ["Part of In 5p lies far down, among the s bands, which pull its lower mark down to −12.0 eV, and can pull its centre too, which comes out at −6.02 eV, so neither is given as a value.", "Part of Hf 5d lies far down, among the s bands, which pull its lower mark down to −9.0 eV, and can pull its centre too, which comes out at −3.42 eV, so neither is given as a value.", "Within 1.5 eV of the Fermi level the density of states, per eV and atom and averaged over about 0.1 eV, is highest (0.75) at +0.70 eV. Within 1.5 eV of the Fermi level it is lowest (0.071) at −0.40 eV."]}, "run_times": {"this_property": ["Our DFT code, r²SCAN+rVV10 single point with density of states (13 atoms, 6×6×6 k-mesh, 10×10×10 k-mesh for the density of states): 34 s on 16 vCPUs (AMD EPYC)."]}}